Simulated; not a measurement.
{"formula": "BaSrMgAsP", "space_group": "Cmc2_1", "property": "spin–orbit splittings at the band edges", "method": {"name": "r²SCAN with spin–orbit coupling", "program": "dft", "known_error": "In our tests on 11 semiconductors with no atom heavier than tellurium, r²SCAN's split-off energies were typically 5% under the measured ones (in Carrier and Wei, arXiv:cond-mat/0403409), while its gaps are usually too narrow, and its spin splittings have had only one test against measurement (Sakano et al., arXiv:1205.3005)."}, "notes": ["The bands, and so the gap, were made self-consistent with spin–orbit coupling, with no atom moved.", "Coordinates of k are in the reciprocal axes of the conventional cell.", "The remaining notes are on the crystal's structure and ground state.", "The gap in r²SCAN+rVV10 is typically 20 to 30% too narrow, by our tests."], "values": {"r²SCAN_gap_without_the_coupling_eV": 1.29, "r²SCAN_gap_with_the_coupling_eV": 1.27, "valence_top_at": "near k = (0.03, 0, 0)", "conduction_bottom_at": "zone-boundary point k = (0, 1, 0)", "valence_split_off_energy_eV": 0.12, "valence_spin_splitting_meV": 22, "valence_spin_splitting_coefficient_α_eV_Å": 0.36, "conduction_spin_splitting_meV": 0, "conduction_spin_splitting_coefficient_α_eV_Å": "under 0.05"}, "structure": {"cell": {"a": 4.484, "b": 17.455, "c": 7.426}, "sites": [["Ba", "4a", 0, 0.1996, 0], ["Sr", "4a", 0, 0.0311, 0.3045], ["Mg", "4a", 0, 0.409, 0.155], ["As", "4a", 0, 0.1649, 0.5683], ["P", "4a", 0, 0.4462, 0.5091]], "relaxed_in": "r²SCAN+rVV10", "starting_structure": "a calculated one from the Open Quantum Materials Database"}, "ground_state": {"method": "r²SCAN+rVV10", "program": "dft", "energy_above_hull_meV_per_atom": 3, "magnetic_order": "none"}, "notes_on_the_results": {"notes": ["Without the coupling, the valence edge at Γ has three levels within 191 meV. With it, the second pair of levels there lies 84 meV lower than the first, and the third 233 meV lower. That fits one threefold level which the crystal field has split, with a split-off energy of 124 meV, though the levels' orbitals weren't examined.", "Without the coupling, the conduction edge isn't a threefold level that lies clear of the other bands, so it gets no split-off energy.", "Spins at the valence edge: the band's two branches lie 22 meV apart. The edge lies 0.039 Å⁻¹ from Γ, where time reversal makes them meet, and 4.8 meV higher than the band there. Near Γ they part by 2αk, with a linear coefficient α of 0.36 eV Å along [1 0 0], 0.06 along [0 1 0], and next to nothing at right angles to both. The spins keep mostly to one axis, along [0 1 0]. Their component along it makes up 98% of their squared length, with each direction of k weighted by its splitting squared. Rashba's pattern makes up 36% of the spins' squared length, with the same weights.", "Spins at the conduction edge: the band's two branches lie within 1 meV of each other. Near the zone-boundary point k = (0, 1, 0) they have no splitting that is linear in k, or one with a coefficient under 0.05 eV Å. The fit gives about 0.012, which is too small to be resolved here."]}, "run_times": {"this_property": ["r²SCAN single point, 2 runs (10 atoms): 10 s (36 k-points) and 21 s (160 k-points) on 4 vCPUs (AMD EPYC).", "r²SCAN single point with band energies, 2 runs (10 atoms, 36 k-points): 17 s (bands at 8 k-points) and 27 s (bands at 62 k-points) on 4 vCPUs (AMD EPYC).", "r²SCAN+SOC single point with band energies (10 atoms, 36 k-points, with a search for the band edges over many further k-points): 34 s on 16 vCPUs (AMD EPYC).", "Together these used 14 vCPU-minutes."]}}